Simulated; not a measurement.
{"formula": "In2GaVO6", "space_group": "R3", "property": "orbital make-up of the electronic states", "method": {"name": "r²SCAN+U (U = 1 eV on V), with Löwdin's projections of the states", "program": "our DFT code", "known_error": "In our tests on eleven compounds of Cr to Ni, VASP's U, which acts on other orbitals than our DFT code's, gave the d states 1 to 9 points more of the valence edge, in one made the lowest empty state another band's, and moved the d states' centre up by up to 0.4 eV and the anion's p down by up to 0.6 in the five where those were compared, while another choice of orbitals often changes a share by 10 to 60% of itself."}, "notes": ["Our DFT code projects the states on free atoms' orbitals, made orthogonal by Löwdin's method, and our own script averages over energy, so counts and shares are approximate.", "A shell's centre is the mean energy of the middle 80% of its filled states, over all its element's atoms, and its marks are the means around their 10% and 90% points. Its count includes its share of the bonds, so a formally empty shell has one too.", "What a shell has below the lowest energy that is counted, as in the 2s bands of N, O and F, is left out, so its count can be short.", "Energies are from the valence-band top, and states are counted down to −12 eV, or −17 for In 5s and Ga 4s. A shell may have gaps between its marks, so its centre is a mean and needn't be a level. Weight in a distant band can pull a mark far out, and the centre too.", "The U lowers the filled states of the shell that it acts on and raises the empty ones, so these figures depend on its size.", "The shares of the highest filled and the lowest empty state are means over any states that are degenerate with them. Those within 0.3 eV can differ, since a flatter band nearby can outweigh that state.", "The rest of the states lies in shells that aren't named, such as most elements' outer s, or in no orbital, as between the atoms. Most metals' empty p shells aren't projected on, so their neighbours' counts and shares take in part of that weight.", "These states are calculated without spin–orbit coupling, which would split In 5p.", "The remaining notes are on the crystal's structure and ground state.", "In our tests on oxides, the gap in r²SCAN with a U missed measured ones by 0.5 eV on average, and was about as often too wide as too narrow.", "r²SCAN+U can choose the wrong magnetic order, or give one to a crystal that really has none."], "caution": "The crystal's structure or ground state is in some doubt; see the notes after the results.", "values": {"filled_shells": {"In 5s": {"electrons_per_atom": 0.5, "centre_eV": -6.4, "lower_mark_eV": -7.4, "upper_mark_eV": -3.9}, "In 5p": {"electrons_per_atom": 0.7, "centre_eV": -4.73, "lower_mark_eV": -6.4, "upper_mark_eV": -3.0}, "Ga 4s": {"electrons_per_atom": 0.5, "centre_eV": -7.3, "lower_mark_eV": -7.6, "upper_mark_eV": -5.1}, "Ga 4p": {"electrons_per_atom": 0.7, "centre_eV": -5.25, "lower_mark_eV": -6.6, "upper_mark_eV": -3.3}, "V 3d": {"electrons_per_atom": 3.1, "centre_eV": -2.13, "lower_mark_eV": -5.9, "upper_mark_eV": -0.1}, "O 2p": {"electrons_per_atom": 5.0, "centre_eV": -3.88, "lower_mark_eV": -6.5, "upper_mark_eV": -2.3}}, "shares_within_0.3_eV_of_the_valence_band_top_percent": {"V 3d": 75, "O 2p": 21, "In 5s": 1, "In 5p": 1, "Ga 4p": 1, "the rest": 1}, "shares_within_0.3_eV_of_the_conduction_band_bottom_percent": {"In 5s": 30, "V 3d": 22, "O 2p": 11, "Ga 4s": 4, "In 5p": 3, "Ga 4p": 1, "the rest": 29}, "shares_of_the_highest_filled_state_percent": {"V 3d": 71, "O 2p": 26, "In 5p": 1, "the rest": 1}, "shares_of_the_lowest_empty_state_percent": {"In 5s": 39, "O 2p": 9, "Ga 4s": 6, "V 3d": 5, "In 5p": 1, "Ga 4p": 1, "the rest": 39}}, "structure": {"cell": {"a": 5.274, "c": 13.899}, "sites": [["In", "3a", 0, 0, 0], ["In", "3a", 0, 0, 0.4988], ["Ga", "3a", 0, 0, 0.2159], ["V", "3a", 0, 0, 0.7142], ["O", "9b", 0.0523, 0.7046, 0.2823], ["O", "9b", 0.0551, 0.3538, 0.7838]], "relaxed_in": "r²SCAN+U (U = 1 eV on V)", "starting_structure": "a calculated one from the Alexandria database"}, "ground_state": {"method": "r²SCAN+U", "program": "our DFT code", "energy_above_hull_meV_per_atom": 51, "magnetic_order": "antiferromagnetic"}, "notes_on_the_results": {"notes": ["The remaining notes are on the crystal's structure and ground state.", "The electrons with a U may settle in several states, and this is the lowest that a search found in this cell."]}, "run_times": {"this_property": ["Our DFT code, r²SCAN+U single point with density of states (20 atoms, 108 k-points, 1,008-point k-mesh for the density of states, spin-polarised): 8.0 min on 16 vCPUs (AMD EPYC)."]}}